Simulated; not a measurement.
{"formula": "Y4RhIr3", "space_group": "P4/mmm", "property": "relaxed structure and formation energy", "method": {"name": "r²SCAN", "program": "our DFT code", "known_error": "On alloys and other crystals with few anions or none in our tests, it missed measured formation enthalpies by 0.05 eV per atom and volumes by 1.5% on average. Its competing phases and elements may have used any of our builds. Put on one zero, their energies agreed within 0.13 meV per atom in nine of ten, but about one magnetic run in fifty ended in another state."}, "notes": ["A learned potential took the relaxation's first steps, and DFT finished it. No distortion of lower symmetry was looked for, except any that an order of spins or orbitals brings, so the crystal may be unstable against one.", "The values with spin–orbit coupling rest on a further run, with no atom moved and the spins started along c. All the others leave it out. In our tests on six compounds, our DFT code and VASP differed by 0.01 eV per atom on average in the coupling's effect on the formation energy.", "The hull is built from a list of measured and predicted phases of these elements, in the same method. Most of those were relaxed by a learned potential and then loosely by DFT, which in a few left the potential's cell as it was.", "In our tests the cohesive energies of 22 transition metals missed by 0.4 eV per atom on average, and a compound carries its elements' errors in proportion.", "The states at the Fermi level are averaged over about 0.1 eV.", "A label such as Ir1 counts that element's sites, in the structure's order.", "The formation energy is relative to hcp Y (ferromagnetic in r²SCAN, unlike the real metal; the moments lower that metal by about 40 meV per Y atom), fcc Rh and fcc Ir.", "Our list of phases has no other structure of this formula, so none was compared."], "caution": "Some of these results are doubtful; see the notes after them.", "structure": {"cell": {"a": 4.859, "c": 6.758}, "sites": [["Y", "4i", 0, 0.5, 0.2503], ["Rh", "1a", 0, 0, 0], ["Ir", "1b", 0, 0, 0.5], ["Ir", "1c", 0.5, 0.5, 0], ["Ir", "1d", 0.5, 0.5, 0.5]], "relaxed_in": "r²SCAN", "before_relaxation": {"source": "a calculated one from the Alexandria database", "space_group": "P4/mmm", "cell": {"a": 4.927, "c": 6.686}, "sites": [["Y", "4i", 0, 0.5, 0.251], ["Rh", "1a", 0, 0, 0], ["Ir", "1b", 0, 0, 0.5], ["Ir", "1c", 0.5, 0.5, 0], ["Ir", "1d", 0.5, 0.5, 0.5]]}}, "values": {"formation_energy_eV_per_atom": -0.875, "energy_above_hull_meV_per_atom": 2, "cohesive_energy_eV_per_atom": 6.29, "band_gap_eV": 0.0, "states_at_fermi_level_per_eV_per_atom": 0.3, "unenhanced_sommerfeld_coefficient_mJ_per_K2_per_mol_of_atoms": 0.71, "density_g_per_cm3": 10.77, "volume_Å3_per_atom": 19.95, "magnetic_order": "ferromagnetic", "kind_of_order_is_decided_in_this_method": false, "net_moment_μB_per_formula_unit": 0.21, "formation_energy_with_spin_orbit_eV_per_atom": -0.853, "band_gap_with_spin_orbit_eV": 0.0, "dimensions_of_bonding": 3, "is_polar": false, "nearest_neighbours_Å": {"Y–Ir": 2.96, "Y–Rh": 2.96}, "neighbours": {"Y": "6 Ir at 2.96 Å, 2 Rh at 2.96 Å and 6 Y (2 at 3.38 and 4 at 3.44 Å)", "Rh": "8 Y at 2.96 Å and 6 Ir (2 at 3.38 and 4 at 3.44 Å)", "Ir1": "8 Y at 2.96 Å, 2 Rh at 3.38 Å and 4 Ir at 3.44 Å", "Ir2": "8 Y at 2.96 Å, 2 Ir at 3.38 Å and 4 Rh at 3.44 Å", "Ir3": "8 Y at 2.96 Å and 6 Ir (2 at 3.38 and 4 at 3.44 Å)"}, "lowest_mixture_of_other_formulas": [{"formula": "Y2RhIr", "space_group": "Fm-3m", "share_of_atoms": 0.5, "formation_energy_eV_per_atom": -0.891, "structure_is_from": "the Materials Project"}, {"formula": "Y4Ir3", "space_group": "R-3m", "share_of_atoms": 0.35, "formation_energy_eV_per_atom": -0.859, "structure_is_from": "Alexandria"}, {"formula": "YIr2", "space_group": "Fd-3m", "share_of_atoms": 0.15, "formation_energy_eV_per_atom": -0.872, "structure_is_from": "the Materials Project"}], "energy_above_that_mixture_meV_per_atom": 2}, "notes_on_the_results": {"notes": ["The relaxed crystal is itself among the listed phases, one from Alexandria.", "The magnetic order is undecided, since the lowest states are too close to rank with confidence. DFT often gives a metal weak moments that the real one lacks, so this one's may not be real.", "Its states at the Fermi level have no value with spin–orbit coupling, since the ground state and the further runs with it and without it don't all have the same net moment, which may or may not be the coupling's doing."]}, "run_times": {"relaxation_and_ground_state": ["The learned potential PET-MAD, first guess at the structure, which DFT may not use (8 atoms): 15 s on 4 vCPUs (AMD EPYC).", "Our DFT code, r²SCAN single point, 11 runs: from 8 s (8 atoms, 192 k-points, light settings) to 71 s (16 atoms, 100 k-points, spin-polarised, light settings) on 4 vCPUs (AMD EPYC), summing to 4.5 min.", "Our DFT code, r²SCAN single point, 7 runs (16 atoms, spin-polarised): from 11 s (96 k-points, light settings) to 34 s (288 k-points) on 16 vCPUs (AMD EPYC), summing to 2.9 min.", "Our DFT code, r²SCAN relaxation, 4 runs (spin-polarised): from 20 s (8 atoms, 500 k-points, 5 steps) to 72 s (16 atoms, 288 k-points, 8 steps) on 16 vCPUs (AMD EPYC), summing to 2.4 min.", "Our DFT code, r²SCAN single point with band energies (8 atoms, 576 k-points, bands at 149 k-points, spin-polarised): 22 s on 16 vCPUs (AMD EPYC).", "Our DFT code, r²SCAN single point with density of states (8 atoms, 108 k-points, 864-point k-mesh for the density of states, spin-polarised): 12 s on 16 vCPUs (AMD EPYC).", "Our DFT code, r²SCAN+SOC single point with density of states (8 atoms, 108 k-points, 864-point k-mesh for the density of states): 25 s on 16 vCPUs (AMD EPYC).", "Together these used 2.0 vCPU-hours."]}}